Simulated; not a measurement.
{"formula": "Ca4Ti3SnSi4O20", "space_group": "P-1", "property": "Bader charges", "method": {"name": "r²SCAN, with Bader's analysis of the density", "program": "our DFT code", "known_error": "In our tests on over 100 crystals, our DFT code's and VASP's mean charges of an element differed by 0.01 e in the median, and by about 0.3 e at most, in perchlorates, where our DFT code's match a calculation with all the electrons."}, "notes": ["Sites are numbered by element in the order of the structure's list, and are given only where an element's atoms differ by 0.05 e or more.", "A Bader charge is not an oxidation state: in a salt it's usually smaller, and in an alloy it also counts how the atoms share the space.", "Our own script averages the atoms' charges, and gives any maximum of the density on a bond between two like atoms of a non-metal or metalloid to those atoms.", "The values leave out spin–orbit coupling.", "The remaining notes are on the crystal's structure and ground state.", "In a wide-gap oxide of Ti, V, Nb, Ta, Mo or W, the gap in r²SCAN is typically 0 to 15% below the measured edge of absorption, by our tests."], "values": {"mean_charges_e": {"Ca": 1.64, "Ti": 2.4, "Sn": 2.66, "Si": 3.31, "O": -1.48}, "charges_of_unlike_sites_e": {"O1": -1.54, "O2": -1.54, "O3": -1.2, "O4": -1.53, "O5": -1.56, "O6": -1.55, "O7": -1.57, "O8": -1.26, "O9": -1.54, "O10": -1.55}, "mean_basin_volumes_Å3": {"Ca": 12.0, "Ti": 6.8, "Sn": 9.4, "Si": 2.8, "O": 14.3}}, "structure": {"cell": {"a": 5.46, "b": 5.493, "c": 13.005, "alpha": 92.21, "beta": 92.6, "gamma": 105.9}, "sites": [["Ca", "2i", 0.0366, 0.7052, 0.3649], ["Ca", "2i", 0.4607, 0.8037, 0.1268], ["Ti", "1a", 0, 0, 0], ["Ti", "2i", 0.247, 0.2538, 0.2472], ["Sn", "1h", 0.5, 0.5, 0.5], ["Si", "2i", 0.1955, 0.5544, 0.8776], ["Si", "2i", 0.3055, 0.9402, 0.6282], ["O", "2i", 0.0811, 0.5077, 0.1875], ["O", "2i", 0.0941, 0.9534, 0.712], ["O", "2i", 0.1953, 0.055, 0.1243], ["O", "2i", 0.2078, 0.33, 0.9547], ["O", "2i", 0.2369, 0.6677, 0.5626], ["O", "2i", 0.2544, 0.8259, 0.9439], ["O", "2i", 0.2846, 0.1578, 0.549], ["O", "2i", 0.291, 0.4467, 0.3695], ["O", "2i", 0.414, 0.546, 0.7965], ["O", "2i", 0.415, 1.0003, 0.3092]], "relaxed_in": "r²SCAN", "starting_structure": "a calculated one from the Materials Project"}, "ground_state": {"method": "r²SCAN", "program": "our DFT code", "energy_above_hull_meV_per_atom": 1, "magnetic_order": "none"}, "run_times": {"this_property": ["Our DFT code, r²SCAN single point with Bader charges (32 atoms, 120 k-points): 31 s on 16 vCPUs (AMD EPYC)."]}}